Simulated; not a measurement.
{"formula": "TbPdTl", "space_group": "P-62m", "property": "electron–phonon coupling and superconductivity", "method": {"name": "Harmonic phonons and their coupling to the electrons by linear response in r²SCAN, without spin–orbit coupling, and then the isotropic Eliashberg equations, with an assumed μ* of 0.13, the conventional value (arXiv:cond-mat/9604124), which we take at the phonons' root mean square energy", "program": "our DFT code", "known_error": "In our tests on 39 superconductors it gave 0.3 to 5.5 times the measured transition temperature, and typically 1.3 times, on 20 its λ was typically 1.5 times the value inferred from experiment, and a few metals that hardly superconduct, or don't, got transitions of up to 12 K, but no crystal in those tests has 4f moments."}, "notes": ["The mesh of phonons stands for a supercell 11 Å wide. The electrons' smearing of 0.4 eV, with which the phonons were calculated, can hide a weak charge-density wave. For the sums over the Fermi surface, the phonons and their coupling were interpolated onto a much denser mesh.", "Our own script gets the gap at 0 K, which is Δ and not 2Δ, from the isotropic transition by Mitrović's fit, the coherence length from that gap, and the penetration depth from λ and the plasma energy, as means over directions for a crystal without defects.", "The remaining notes are on the crystal's structure and ground state.", "Tb is calculated as trivalent, with its 4f electrons held in the core, so their moment and levels are left out. Its PAW file is pslibrary's, regenerated with an added f projector that was set by agreement with VASP.", "The ground state's values with spin–orbit coupling are our DFT code's without it, plus the changes that VASP finds in r²SCAN, since our DFT code can't add it with our PAW files that hold 4f electrons in the core."], "caution": "Some of these results are doubtful; see the notes after them.", "values": {"electron_phonon_coupling_lambda": 0.71, "lambda_by_the_element_that_moves": {"Tb": 0.26, "Pd": 0.17, "Tl": 0.27}, "three_lowest_branches_share_of_lambda_percent": 23, "most_strongly_coupled_share_of_the_zone_that_gives_half_of_lambda_percent": 21, "superconducting_temperature_without_4f_moments_K": 2.5, "superconducting_temperature_at_other_mu_star_without_4f_moments_K": {"0.10": 3.4, "0.16": 1.8}, "superconducting_temperature_anisotropic_without_4f_moments_K": 3.2, "superconducting_temperature_by_mcmillans_formula_without_4f_moments_K": 2.7, "superconducting_temperature_by_allen_and_dynes_formula_without_4f_moments_K": 2.8, "superconducting_gap_without_4f_moments_meV": 0.39, "gap_spread_without_4f_moments_percent": 57, "london_penetration_depth_without_4f_moments_nm": 72, "coherence_length_without_4f_moments_nm": 110, "sommerfeld_coefficient_with_phonon_enhancement_mJ_per_K2_per_mol_of_formula_units": 10, "states_of_both_spins_at_fermi_level_per_eV_per_atom": 0.86, "plasma_energy_eV": 3.6, "root_mean_square_fermi_speed_1e6_m_per_s": 0.35, "coupling_weighted_logarithmic_mean_phonon_energy_meV": 8.6, "coupling_weighted_root_mean_square_phonon_energy_meV": 10, "lambda_times_mean_square_phonon_energy_meV2": 72, "phonon_energy_below_which_half_of_lambda_lies_meV": 9.3, "highest_phonon_energy_meV": 20}, "structure": {"cell": {"a": 7.806, "c": 3.777}, "sites": [["Tb", "3f", 0.403, 0, 0], ["Pd", "1a", 0, 0, 0], ["Pd", "2d", "1/3", "2/3", 0.5], ["Tl", "3g", 0.7325, 0, 0.5]], "relaxed_in": "r²SCAN", "starting_structure": "a measured one from the Crystallography Open Database"}, "ground_state": {"method": "r²SCAN", "program": "our DFT code", "energy_above_hull_meV_per_atom": 0, "magnetic_order_without_4f_moments": "none"}, "notes_on_the_results": {"notes": ["The density of states is averaged over much less than 0.1 eV, and a mean over that range differs from it.", "The anisotropic transition temperature is from equations that let the gap vary over the Fermi surface, and follow the density of states away from the Fermi level. At a quarter of that temperature, the middle 90% of the states at the Fermi level have gaps of 0.31 to 0.58 meV, a spread of 57% of their mean.", "With an eighth of the points on the mesh for the Fermi surface, λ comes out within 1%, and the transition within 0.1 K. The density of states on the mesh for the Fermi surface is 8% below the converged one, so λ is probably about as much too low. The figure that is given for the states at the Fermi level is the converged one, and not the mesh's. There were 2 runs, in which the phonons' mesh, the k-points and the Fermi surface's mesh stood for supercells of the following widths. At 11, 34 and 91 Å, the Fermi surface wasn't well resolved, and λ was 0.70. The run at 11, 34 and 136 Å gave this result. The phonons' own mesh wasn't refined. At q = (0, 0, 0.5) and q = (0.5, 0, 0.5) in the reciprocal axes of the cell that is given, where a distortion would double the primitive cell, the phonons are merely interpolated, so an instability there could be missed.", "The Fermi level lies on a narrow peak, where the density of states is 37% above its mean over about 0.2 eV either way. The smeared phonons don't feel that peak, and scattering would wash it out, so λ may be too high. Spin fluctuations are left out, and if they are strong here they would lower the transition, or remove it. The 4f moments of Tb, which would break the pairs and could remove any transition, are left out. Spin–orbit coupling is left out, which may matter with Tl.", "The remaining notes are on the crystal's structure and ground state.", "Learned potentials relaxed some other structures of this formula and put them higher, and DFT didn't calculate them, so one may still be lower."]}, "run_times": {"this_property": ["Our DFT code, r²SCAN single point, 2 runs (9 atoms): 10 s (54 k-points) and 22 s (637 k-points) on 4 vCPUs (AMD EPYC).", "Our DFT code, r²SCAN relaxation (9 atoms, 250 k-points, 6 steps): 39 s on 4 vCPUs (Intel Xeon).", "Our DFT code, r²SCAN relaxation (9 atoms, 637 k-points, 5 steps): 19 s on 16 vCPUs (Intel Xeon).", "Our DFT code, r²SCAN DFPT electron–phonon coupling with its ground state, Boltzmann resistivity and Eliashberg equations, 2 runs (9 atoms, 324 k-points, 12-point q-mesh): 12 min (6,144-point fine k- and q-mesh) and 14 min (20,736-point fine k- and q-mesh) on 60 vCPUs (AMD EPYC).", "Together these used 27 vCPU-hours."]}}